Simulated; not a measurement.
{"formula": "Na3GaB4O9", "space_group": "P2_1/m", "property": "phonon spectrum", "method": {"name": "harmonic phonons by finite displacements in r²SCAN", "program": "The DFT code for the forces and phonopy 4.13 for the interpolation, with our own scripts for the force constants and sums", "known_error": "In our tests of r²SCAN on insulators without moments, the highest optical frequency at Γ, without any longitudinal shift, was typically 1.3% from the measured one (91 crystals) and the entropy at 298 K 1.2% (62), with nine in ten within about 6 and 4%, but one soft polar mode was 30% too low."}, "notes": ["The force constants are from frozen waves at 8 distinct wavevectors, on a superlattice that is at least 12 Å across.", "The LO–TO splitting is from Born charges and ε∞ found by perturbation theory with r²SCAN.", "The optical frequencies at Γ are without the shift of the longitudinal modes.", "The sums over the modes are given whether or not the crystal survives to each temperature, and leave out anharmonicity and thermal expansion.", "An instability between the calculated wavevectors could be missed, as could a weak one to a uniform strain.", "The Debye temperature is that of a Debye spectrum with the same mean frequency, and can lie far from the usual one, which rests on the sound waves.", "The dispersion's lines are in the reciprocal axes of the conventional cell, and run from Γ up to the wave that doubles the primitive cell. A point with * is interpolated, which is least sure for the lowest branches, and can make a real mode imaginary. At ζ = 0 the longitudinal modes have their shift for that direction. Only the lowest and the highest modes are listed, and … stands for the rest.", "Wavevectors q are in the reciprocal axes of the conventional cell.", "The remaining notes are on the crystal's structure and ground state.", "The gap in r²SCAN is typically 20 to 30% too narrow, by our tests."], "values": {"has_imaginary_modes": false, "highest_frequency_cm-1": 1452, "optical_frequencies_at_gamma_cm-1": [93, 102, 112, 114, 125, 131, 142, 143, 149, 151, 157, 159, 164, 164, 168, 171, 175, 178, 190, 200, 200, 202, 202, 211, 217, 220, 234, 236, 238, 243, 244, 271, 276, 309, 309, 317, 347, 352, 361, 362, 369, 379, 382, 414, 418, 433, 440, 475, 476, 487, 492, 516, 517, 533, 533, 553, 563, 627, 635, 652, 655, 669, 669, 682, 685, 710, 718, 730, 740, 744, 745, 771, 785, 788, 806, 831, 832, 838, 851, 940, 948, 975, 982, 989, 1017, 1040, 1066, 1067, 1079, 1184, 1190, 1276, 1282, 1303, 1309, 1346, 1355, 1381, 1394], "highest_longitudinal_frequency_at_gamma_cm-1": 1452, "frequencies_at_zone_boundary_cm-1": {"q = (1/2, 0, 0)": [51, 57, 86, 101, 105, 119, 120, 124, 129, 136, 138, 143, 144, 154, 157, 166, 169, 173, 173, 173, 180, 185, 199, 204, 205, 220, 224, 224, 227, 229, 238, 242, 244, 254, 261, 288, 308, 309, 327, 338, 342, 349, 363, 369, 379, 387, 415, 417, 430, 443, 478, 481, 489, 500, 517, 518, 529, 536, 554, 560, 627, 632, 652, 654, 668, 670, 682, 685, 709, 719, 734, 735, 745, 750, 789, 790, 790, 793, 831, 834, 834, 845, 940, 951, 975, 984, 998, 1000, 1046, 1066, 1069, 1131, 1189, 1191, 1276, 1287, 1304, 1308, 1360, 1369, 1380, 1383], "q = (0, 1/2, 0)": [60, 60, 77, 77, 115, 115, 118, 118, 142, 142, 144, 144, 150, 150, 154, 154, 173, 173, 176, 176, 183, 183, 193, 193, 205, 205, 215, 215, 221, 221, 243, 243, 250, 250, 275, 275, 310, 310, 328, 328, 359, 359, 372, 372, 381, 381, 410, 410, 447, 447, 477, 477, 484, 484, 516, 516, 543, 543, 555, 555, 633, 633, 652, 652, 666, 666, 689, 689, 713, 713, 735, 735, 744, 744, 786, 786, 806, 806, 834, 834, 871, 871, 944, 944, 970, 970, 1019, 1019, 1062, 1062, 1067, 1067, 1185, 1185, 1297, 1297, 1326, 1326, 1363, 1363, 1387, 1387], "q = (0, 0, 1/2)": [67, 83, 89, 94, 94, 118, 122, 125, 127, 137, 146, 150, 153, 155, 158, 162, 162, 166, 174, 180, 181, 188, 188, 191, 194, 203, 213, 218, 218, 223, 228, 237, 249, 258, 276, 288, 312, 322, 324, 346, 355, 358, 363, 365, 384, 388, 415, 417, 434, 439, 475, 475, 493, 499, 505, 506, 529, 534, 560, 560, 629, 631, 652, 654, 671, 676, 682, 685, 714, 725, 733, 739, 741, 750, 775, 784, 785, 806, 827, 834, 842, 843, 943, 958, 981, 984, 995, 1004, 1043, 1054, 1101, 1129, 1177, 1180, 1275, 1282, 1304, 1315, 1360, 1362, 1384, 1448], "q = (0, 1/2, 1/2)": [81, 81, 102, 102, 106, 106, 125, 125, 138, 138, 148, 148, 152, 152, 161, 161, 167, 167, 175, 175, 184, 184, 193, 193, 197, 197, 215, 215, 225, 225, 234, 234, 245, 245, 277, 277, 308, 308, 344, 344, 351, 351, 367, 367, 390, 390, 409, 409, 446, 446, 476, 476, 489, 489, 503, 503, 544, 544, 554, 554, 632, 632, 652, 652, 669, 669, 687, 687, 719, 719, 737, 737, 742, 742, 784, 784, 802, 802, 834, 834, 849, 849, 949, 949, 975, 975, 1001, 1001, 1052, 1052, 1108, 1108, 1170, 1170, 1297, 1297, 1331, 1331, 1342, 1342, 1410, 1410], "q = (1/2, 1/2, 0)": [81, 81, 107, 107, 112, 112, 125, 125, 130, 130, 142, 142, 150, 150, 159, 159, 173, 173, 176, 176, 184, 184, 198, 198, 200, 200, 216, 216, 224, 224, 236, 236, 259, 259, 275, 275, 310, 310, 328, 328, 342, 342, 369, 369, 386, 386, 406, 406, 452, 452, 477, 477, 485, 485, 517, 517, 545, 545, 552, 552, 632, 632, 652, 652, 667, 667, 687, 687, 710, 710, 741, 741, 745, 745, 783, 783, 802, 802, 830, 830, 853, 853, 945, 945, 970, 970, 999, 999, 1065, 1065, 1089, 1089, 1186, 1186, 1300, 1300, 1335, 1335, 1339, 1339, 1376, 1376], "q = (1/2, 0, 1/2)": [91, 91, 92, 93, 102, 112, 114, 131, 137, 142, 142, 145, 146, 151, 160, 165, 166, 169, 170, 173, 180, 183, 207, 208, 208, 211, 215, 215, 221, 225, 229, 239, 248, 252, 288, 291, 305, 310, 326, 335, 340, 350, 362, 370, 384, 388, 415, 416, 436, 438, 475, 477, 494, 497, 503, 507, 532, 533, 558, 559, 628, 630, 654, 656, 671, 673, 682, 685, 710, 718, 731, 738, 743, 756, 784, 786, 788, 793, 829, 829, 836, 841, 943, 960, 981, 986, 995, 1001, 1057, 1070, 1110, 1117, 1170, 1185, 1273, 1281, 1310, 1313, 1349, 1360, 1387, 1418], "q = (1/2, 1/2, 1/2)": [94, 94, 109, 109, 120, 120, 128, 128, 136, 136, 144, 144, 148, 148, 154, 154, 169, 169, 173, 173, 185, 185, 199, 199, 202, 202, 220, 220, 226, 226, 236, 236, 246, 246, 291, 291, 300, 300, 335, 335, 337, 337, 371, 371, 386, 386, 405, 405, 449, 449, 476, 476, 490, 490, 504, 504, 544, 544, 552, 552, 631, 631, 653, 653, 669, 669, 686, 686, 713, 713, 737, 737, 748, 748, 784, 784, 799, 799, 829, 829, 846, 846, 949, 949, 975, 975, 999, 999, 1070, 1070, 1102, 1102, 1172, 1172, 1293, 1293, 1331, 1331, 1346, 1346, 1391, 1391]}, "dispersion_cm-1": {"(ζ, 0, 0)": {"ζ = 0": [0, 0, 0, 93, 102, 112, 114, 125, 131, 142, 143, 149, 151, 157, 159, 164, 168, "…", 1309, 1346, 1375, 1381, 1406], "ζ = 1/4*": [34, 37, 78, 92, 108, 111, 114, 119, 132, 139, 139, 143, 150, 157, 157, 167, "…", 1308, 1351, 1375, 1379, 1396], "ζ = 1/2": [51, 57, 86, 101, 105, 119, 120, 124, 129, 136, 138, 143, 145, 154, 157, "…", 1308, 1360, 1369, 1380, 1383]}, "(0, ζ, 0)": {"ζ = 0": [0, 0, 0, 93, 102, 112, 114, 130, 132, 142, 143, 149, 151, 157, 159, 164, 164, "…", 1346, 1355, 1377, 1381, 1394], "ζ = 1/4*": [28, 39, 59, 97, 103, 105, 124, 127, 134, 137, 143, 149, 151, 157, 157, "…", 1341, 1356, 1373, 1382, 1392], "ζ = 1/2": [60, 60, 77, 77, 115, 115, 118, 118, 142, 142, 144, 144, 150, 150, 154, 154, 173, 173, 176, 176, 183, 183, 193, 193, 205, 205, 215, 215, 221, 221, "…", 1185, 1185, 1297, 1297, 1326, 1326, 1363, 1363, 1387, 1387]}, "(0, 0, ζ)": {"ζ = 0": [0, 0, 0, 93, 102, 112, 114, 125, 131, 142, 143, 149, 151, 157, 164, 164, 168, "…", 1309, 1346, 1370, 1381, 1450], "ζ = 1/4*": [36, 50, 77, 94, 101, 108, 125, 126, 127, 142, 145, 145, 154, 156, 160, "…", 1312, 1352, 1368, 1382, 1449], "ζ = 1/2": [67, 83, 89, 94, 94, 118, 122, 125, 127, 137, 146, 150, 153, 155, 158, "…", 1315, 1360, 1362, 1384, 1448]}}, "density_of_states": {"bin_width_cm-1": 100, "percent_of_modes": [3, 20, 12, 10, 8, 6, 8, 9, 5, 5, 4, 3, 2, 5, 1]}, "mean_frequency_cm-1": 549, "mean_frequency_by_element_cm-1": {"Na": 192, "Ga": 255, "B": 886, "O": 552}, "debye_temperature_of_the_mean_frequency_K": 1054, "widest_gap_cm-1": 77, "branch_groups": [{"branches": 46, "range_cm-1": [0, 390], "kinetic_energy_percent": {"O": 44, "Na": 39, "Ga": 11}}, {"branches": 4, "range_cm-1": [405, 453], "kinetic_energy_percent": {"O": 84, "B": 13}}, {"branches": 6, "range_cm-1": [474, 518], "kinetic_energy_percent": {"O": 81, "B": 13}}, {"branches": 2, "range_cm-1": [529, 545], "kinetic_energy_percent": {"O": 82}}, {"branches": 2, "range_cm-1": [552, 563], "kinetic_energy_percent": {"O": 77, "B": 17}}, {"branches": 2, "range_cm-1": [627, 636], "kinetic_energy_percent": {"O": 59, "B": 39}}, {"branches": 2, "range_cm-1": [652, 659], "kinetic_energy_percent": {"O": 80, "B": 14}}, {"branches": 2, "range_cm-1": [666, 676], "kinetic_energy_percent": {"O": 72, "B": 25}}, {"branches": 2, "range_cm-1": [682, 689], "kinetic_energy_percent": {"O": 71, "B": 29}}, {"branches": 6, "range_cm-1": [707, 756], "kinetic_energy_percent": {"O": 55, "B": 43}}, {"branches": 4, "range_cm-1": [771, 807], "kinetic_energy_percent": {"O": 67, "B": 32}}, {"branches": 4, "range_cm-1": [827, 885], "kinetic_energy_percent": {"O": 57, "B": 42}}, {"branches": 6, "range_cm-1": [940, 1020], "kinetic_energy_percent": {"O": 74, "B": 25}}, {"branches": 4, "range_cm-1": [1040, 1137], "kinetic_energy_percent": {"B": 64, "O": 36}}, {"branches": 2, "range_cm-1": [1170, 1196], "kinetic_energy_percent": {"B": 79, "O": 21}}, {"branches": 8, "range_cm-1": [1273, 1452], "kinetic_energy_percent": {"B": 74, "O": 26}}], "zero_point_energy_meV_per_atom": 102.2, "vibrational_free_energy_meV_per_atom": {"50 K": 102, "100 K": 101, "200 K": 94, "298 K": 82, "600 K": 15, "1000 K": -124}, "vibrational_entropy_J_per_K_mol_atoms": {"50 K": 0.8, "100 K": 3.5, "200 K": 9.4, "298 K": 14.7, "600 K": 27.4, "1000 K": 38.7}, "isochoric_heat_capacity_J_per_K_mol_atoms": {"50 K": 2.0, "100 K": 6.0, "200 K": 11.4, "298 K": 15.1, "600 K": 20.9, "1000 K": 23.2}, "isochoric_specific_heat_at_298_K_J_per_g_K": 0.788, "mean_on_site_force_constant_N_per_m": {"Na": 58, "Ga": 393, "B": 588, "O": 382}, "rms_displacement_along_one_axis_at_298_K_Å": {"Na": 0.116, "Ga": 0.076, "B": 0.081, "O": 0.09}, "rms_displacement_along_one_axis_at_0_K_Å": {"Na": 0.066, "Ga": 0.038, "B": 0.052, "O": 0.056}, "rms_displacement_by_axis_at_298_K_Å": {"Na": {"a": 0.107, "b": 0.12, "c": 0.122}, "Ga": {"a": 0.078, "b": 0.074, "c": 0.072}, "B": {"a": 0.082, "b": 0.08, "c": 0.078}, "O": {"a": 0.09, "b": 0.093, "c": 0.085}}}, "structure": {"cell": {"a": 6.216, "b": 8.688, "c": 6.794, "beta": 99.28}, "sites": [["Na", "2e", 0.0767, 0.25, 0.0045], ["Na", "4f", 0.2477, 0.5332, 0.3231], ["Ga", "2e", 0.2925, 0.25, 0.6343], ["B", "2e", 0.484, 0.25, 0.2798], ["B", "2e", 0.6229, 0.25, 0.9719], ["B", "4f", 0.2541, 0.5446, 0.7804], ["O", "2e", 0.2824, 0.25, 0.3635], ["O", "2e", 0.4335, 0.25, 0.0656], ["O", "2e", 0.576, 0.25, 0.7586], ["O", "4f", 0.137, 0.0867, 0.72], ["O", "4f", 0.2346, 0.6106, 0.9602], ["O", "4f", 0.3839, 0.6081, 0.6553]], "relaxed_in": "r²SCAN", "starting_structure": "a measured one from the Crystallography Open Database"}, "ground_state": {"method": "r²SCAN", "program": "dft", "energy_above_hull_meV_per_atom": 0, "magnetic_order": "none"}, "notes_on_the_results": {"notes": ["The zone's boundary is listed only where a wave doubles the cell. The softest mode there has 47% of its kinetic energy on O, 27% on Ga, 14% on B and 12% on Na, and moves the atoms mostly along b."]}, "run_times": {"this_property": ["r²SCAN single point (34 atoms, 32 k-points): 22 s on 4 vCPUs (AMD EPYC).", "r²SCAN single point, 249 runs: from 7 s (34 atoms, 32 k-points) to 31 s (68 atoms, 16 k-points) on 16 vCPUs (AMD EPYC), summing to 61 min.", "r²SCAN DFPT permittivity and Born charges with their ground state (34 atoms, 36 k-points, further k-points of its own for the field's response): 22 s on 16 vCPUs (AMD EPYC).", "phonopy, phonon spectrum and thermal properties from given force constants (34 atoms): 13 s on 4 vCPUs (AMD EPYC).", "phonopy, phonon density of states from given force constants (34 atoms): 6 s on 4 vCPUs (AMD EPYC).", "phonopy, phonon dispersion from given force constants (34 atoms): 3 s on 4 vCPUs (AMD EPYC).", "Together these used 16 vCPU-hours."]}}